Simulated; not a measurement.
{"formula": "HgFe2Cl8", "space_group": "C2/m", "property": "effective masses", "method": {"name": "r²SCAN+U+rVV10 without spin–orbit coupling or phonons, as the bare bands' conductivity masses, averaged over each edge's carriers at 300 K", "program": "The DFT code and BoltzTraP2 26.3.1"}, "notes": ["A carrier's mass is the harmonic mean over directions.", "The distance to the next band is the least at one k-point, among the states within 0.1 eV of the edge.", "Spin–orbit coupling on its heavy atoms can change the masses markedly.", "The moments are held in their order, which a real crystal may have lost at 300 K. Another order, even of nearly the same energy, can halve or double a heavy mass.", "Values are capped at 50 mₑ. A heavier mass is only rough, and the interpolation's noise can make it far too light.", "These masses can depend strongly on the U, and with the same U two codes differed by a quarter in one of our tests. Real carriers in such a crystal may hop as small polarons, which are left out.", "The remaining notes are on the crystal's structure and ground state.", "In our tests on five chlorides and bromides, the gap in r²SCAN with a U was up to 1.5 eV too narrow.", "r²SCAN+U+rVV10 can choose the wrong magnetic order, or give one to a crystal that really has none."], "caution": "Some of these results are doubtful; see the notes after them.", "structure": {"cell": {"a": 12.952, "b": 7.408, "c": 6.156, "beta": 95.43}, "sites": [["Hg", "2a", 0, 0, 0], ["Fe", "4i", 0.181, 0, 0.6303], ["Cl", "4i", 0.1769, 0, 0.2674], ["Cl", "4i", 0.3417, 0, 0.7554], ["Cl", "8j", 0.0918, 0.2348, 0.7483]], "relaxed_in": "r²SCAN+U+rVV10 (U = 2.5 eV on Fe)", "starting_structure": "a calculated one from the Alexandria database"}, "values": {"electron_mass_mₑ": 32, "electron_masses_by_direction_mₑ": {"at 27° from [10−1]": 23, "along b": 36, "at 12° from [101]": 40}, "electron_density_of_states_mass_mₑ": 13, "effective_density_of_conduction_states_at_300_K_per_cm3": 1.2e+21, "distance_to_the_next_conduction_band_of_its_spin_eV": 0.08, "hole_mass_mₑ": 2.5, "hole_masses_by_direction_mₑ": {"along b": 1.2, "at 16° from [10−1]": 3.0, "at 23° from [101]": "over 50"}, "hole_density_of_states_mass_mₑ": 3.7, "effective_density_of_valence_states_at_300_K_per_cm3": 1.8e+20, "distance_to_the_next_valence_band_of_its_spin_eV": 0.02}, "ground_state": {"method": "r²SCAN+U+rVV10", "program": "dft", "energy_above_hull_meV_per_atom": 71, "magnetic_order": "antiferromagnetic"}, "notes_on_the_results": {"notes": ["Holes: 1.18 mₑ along b, 2.98 at 16° from [10−1] and 75 at 23° from [101], with a harmonic mean of 2.50. Their density-of-states mass, with all bands and valleys, is 3.70 mₑ. At the edge's own wavevector, the next band of its spin lies 0.14 eV lower. Among the states within 0.1 eV of the edge, that vertical distance falls to about 0.02 eV.", "The magnetic cell is twice as large as the crystal's primitive cell. That folds the bands, so the next band can be the same one, brought from another wavevector."], "on_the_method": {"known_error": "We have no test on magnets or on bands as narrow as its electrons', whose masses depend strongly on the functional and the U, and whose real carriers often hop as small polarons."}}, "run_times": {"this_property": ["r²SCAN+U+rVV10 single point with band energies, 5 runs (22 atoms, 72 k-points, spin-polarised): from 29 s (bands at 32 k-points) to 5.1 min (bands at 320 k-points) on 16 vCPUs (Intel Xeon), summing to 9.2 min.", "BoltzTraP2, band interpolation and Boltzmann transport (22 atoms, 42 bands, 353 irreducible k-points): 11 s on 4 vCPUs (AMD EPYC).", "Together these used 2.5 vCPU-hours."]}}